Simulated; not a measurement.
{"formula": "Cs2NbI4Cl2", "space_group": "I4/mmm", "property": "refractive index and optical absorption", "method": {"name": "r²SCAN+rVV10 by independent particles, moved to HSE06's gap, without excitons, local fields, phonons or spin–orbit coupling", "program": "dft", "known_error": "We have no test on magnets, and in our tests on 54 other crystals with direct gaps over 1.2 eV, it missed the refractive index measured below the gap by 3% on average."}, "notes": ["Spin–orbit coupling, which is left out, may change the gap and this spectrum.", "The onsets share the error of HSE06's gap. In our one test on a magnet of a 4d or 5d metal HSE06's gap was about 2 eV wider than the measured one, and in 44 magnetic insulators of 3d metals it missed by 0.7 eV on average.", "The remaining notes are on the crystal's structure and ground state.", "Without a U, the gap in r²SCAN+rVV10 of a compound with moments on an open d shell can be several times too narrow.", "r²SCAN+rVV10 can choose the wrong magnetic order, or give one to a crystal that really has none."], "caution": "Some of these results are doubtful; see the notes after them.", "values": {"refractive_index_at_long_wavelengths": 2.02, "electronic_permittivity": 4.09, "refractive_index_at_589_nm": 2.14, "refractive_index_at_589_nm_by_polarisation": {"across c": 2.17, "along c": 2.08}, "birefringence_at_long_wavelengths": 0.058, "birefringence_at_589_nm": 0.084, "abbe_number": null, "onset_of_direct_absorption_at_1_per_μm_eV": 2.78, "onset_above_band_gap_eV": 1.15, "onset_of_direct_absorption_at_10_per_μm_eV": 2.82, "direct_absorption_at_589_nm_per_μm": 0.0078, "efficiency_of_an_ideal_solar_cell_0.5_μm_thick_by_direct_absorption_percent": 5.5}, "structure": {"cell": {"a": 8.246, "c": 10.326}, "sites": [["Cs", "4d", 0, 0.5, 0.25], ["Nb", "2a", 0, 0, 0], ["I", "8h", 0.2443, 0.2443, 0], ["Cl", "4e", 0, 0, 0.2289]], "relaxed_in": "r²SCAN+rVV10", "starting_structure": "a guess, made by putting other elements into another crystal's structure, and relaxing or resizing it with learned potentials"}, "ground_state": {"method": "r²SCAN+rVV10", "program": "dft", "energy_above_hull_meV_per_atom": 1, "magnetic_order": "antiferromagnetic"}, "notes_on_the_results": {"notes": ["Every transition is moved up by 1.00 eV, which makes the least direct gap 1.63 eV, as in HSE06. That is also its band gap.", "The transition across r²SCAN+rVV10's least direct gap is forbidden or nearly so: its Kane energy 2|p|²/m is under 0.01 eV. No transition at that point up to 3.0 eV higher has a mean Kane energy of 1 eV.", "Direct absorption that is under 1 per μm, but can still matter in a thick piece, begins at the least direct gap of 1.63 eV.", "The polarisations' onsets lie close together: their spread, from where one reaches 1 per μm to where all do, is 0.01 eV.", "Up to 9 eV, the mean ε₂, smoothed by 0.1 eV, has 5 peaks, of which the lowest in energy and the most prominent are 0.83 at 2.9 eV, 3.8 at 3.9 eV, 4.1 at 5.4 eV and 5.4 at 8.1 eV.", "Light of 589 nm lies above the direct gap, so the index there is the real part of a complex one, which we haven't tested and which can change fast with the wavelength. The mean index rises by 0.1464 from 656 to 486 nm, for an Abbe number of 7.8, which doesn't count, since the crystal absorbs at or near those wavelengths.", "Sunlight (AM1.5G) offers 24.7 mA/cm² above the band gap of 1.63 eV, of which a film 500 nm thick on a mirror, with no reflection at its front, absorbs 4.7. With only the radiative loss of a perfect absorber with that gap, a film's efficiency would be 5.5%. That is as uncertain as the absorption near the edge.", "The shift exceeds the gap that it corrects, so the strength of the absorption near the edge is uncertain. Where that absorption is strong, the index is uncertain too, even at long wavelengths. In a magnet one shift for all transitions is crude, and those within an ion's own shell, which colour many such crystals, are missing. If p, d or f levels of I form a band edge, spin–orbit coupling mixes them, which can brighten a weak or forbidden transition, though not one that parity forbids.", "The order of its spins splits polarisations that the given structure makes alike, so the spread of the onsets is unsure, and the birefringence may owe something to that order."]}, "run_times": {"this_property": ["HSE06 single point with band energies (18 atoms, 16 k-points, bands at 4 k-points, spin-polarised): 48 s on 32 vCPUs (Intel Xeon).", "r²SCAN+rVV10 single point with independent-particle optics (18 atoms, 64 k-points, 241 bands, k·p interpolation between the k-points, spin-polarised): 81 s on 16 vCPUs (AMD EPYC).", "r²SCAN+rVV10 single point with independent-particle optics (18 atoms, 64 k-points, 1 k-point for the optics, 42 empty bands, spin-polarised): 65 s on 16 vCPUs (AMD EPYC).", "Together these used 65 vCPU-minutes."]}}